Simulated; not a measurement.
{"formula": "Yb5Pt3", "space_group": "P6_3/mcm", "property": "relaxed structure and formation energy", "method": {"name": "r²SCAN", "program": "dft", "known_error": "On alloys and other crystals with few anions or none in our tests, it missed measured formation enthalpies by 0.05 eV per atom and volumes by 1.5% on average. Its competing phases and elements may have used any of our builds. Put on one zero, their energies agreed within 0.13 meV per atom in nine of ten, but about one magnetic run in fifty ended in another state."}, "notes": ["A learned potential took the relaxation's first steps, and DFT finished it. No distortion of lower symmetry was looked for, except any that an order of spins or orbitals brings, so the crystal may be unstable against one.", "The hull is built from a list of measured and predicted phases of these elements, in the same method. Most of those were relaxed by a learned potential and then loosely by DFT, which in a few left the potential's cell as it was.", "In our tests the cohesive energies of 22 transition metals missed by 0.4 eV per atom on average, and a compound carries its elements' errors in proportion.", "The states at the Fermi level are averaged over about 0.1 eV.", "A label such as Yb1 counts that element's sites, in the structure's order.", "The formation energy is relative to fcc Yb and fcc Pt.", "r²SCAN binds trivalent Yb too weakly, by about 0.6 eV for each Yb atom beyond its usual error, and divalent YbCl₂ by 0.4, in our tests against measurement. It also puts Yb's filled 4f levels too high, which narrows the gap of a compound of divalent Yb or closes it."], "caution": "Some of these results are doubtful; see the notes after them.", "structure": {"cell": {"a": 8.37, "c": 6.214}, "sites": [["Yb", "4d", "1/3", "2/3", 0], ["Yb", "6g", 0.2631, 0, 0.25], ["Pt", "6g", 0.6131, 0, 0.25]], "relaxed_in": "r²SCAN", "before_relaxation": {"source": "a calculated one from the Materials Project", "space_group": "P6_3/mcm", "cell": {"a": 8.404, "c": 6.277}, "sites": [["Yb", "4d", "1/3", "2/3", 0], ["Yb", "6g", 0.2648, 0, 0.25], ["Pt", "6g", 0.611, 0, 0.25]]}}, "values": {"formation_energy_eV_per_atom": -1.066, "energy_above_hull_meV_per_atom": 3, "cohesive_energy_eV_per_atom": 4.46, "band_gap_eV": 0.0, "states_at_fermi_level_per_eV_per_atom": 1.0, "unenhanced_sommerfeld_coefficient_mJ_per_K2_per_mol_of_atoms": 2.35, "density_g_per_cm3": 12.78, "volume_Å3_per_atom": 23.56, "magnetic_order": "none", "kind_of_order_is_decided_in_this_method": false, "list_of_orders": [{"order": "no moments", "energy_meV_per_magnetic_atom": -0.8}, {"order": "parallel spins", "energy_meV_per_magnetic_atom": 0}], "formation_energy_with_spin_orbit_eV_per_atom": -1.072, "band_gap_with_spin_orbit_eV": 0.0, "states_at_fermi_level_with_spin_orbit_per_eV_per_atom": null, "dimensions_of_bonding": 3, "is_polar": false, "nearest_neighbours_Å": {"Yb–Pt": 2.86}, "neighbours": {"Yb1": "6 Pt at 3.02 Å and 8 Yb (2 at 3.11 and 6 at 3.49 Å)", "Yb2": "5 Pt (2 at 2.86, 1 at 2.93 and 2 at 3.28 Å) and 4 Yb at 3.49 Å", "Pt": "9 Yb at 2.86 to 3.28 Å"}, "shortest_distances_of_other_pairs_Å": {"Pt–Pt": 3.64}, "lowest_mixture_of_other_formulas": [{"formula": "Yb3Pt2", "space_group": "R-3", "share_of_atoms": 0.625, "formation_energy_eV_per_atom": -1.113, "structure_is_by_analogy": true}, {"formula": "Yb2Pt", "space_group": "Pnma", "share_of_atoms": 0.375, "formation_energy_eV_per_atom": -0.994, "structure_is_from": "the Materials Project"}], "energy_above_that_mixture_meV_per_atom": 3}, "notes_on_the_results": {"notes": ["The values with spin–orbit coupling rest on a further run, with no atom moved. All the others leave it out. The states vary steeply with energy near the Fermi level, so their average can be far from the density at that level itself.", "Learned potentials relaxed some other structures of this formula and put them higher, and DFT didn't calculate them, so one may still be lower. The nearest is in space group I4/mcm, and is estimated to lie about 20 meV per atom higher.", "The relaxed crystal is itself among the listed phases, one from the Materials Project, and the Materials Project or the COD lists a sample in its space group.", "The magnetic order is undecided, since the lowest states are too close to rank with confidence. One of them has a net moment of 0.4 μB per formula unit, and the values are for another.", "This is the lowest state found from seven collinear starts. The list's distances and energies, per magnetic atom, are from rougher runs with fewer k-points, on the structure relaxed from parallel spins. With the full k-points, and relaxed only where that promised a gain, this state lies 0.6 meV per magnetic atom below parallel spins. Relaxing this order promised next to no gain, so its structure is the one to which the parallel start relaxed. The atoms that count as magnetic here are 3/5 of the Yb."]}, "run_times": {"relaxation_and_ground_state": ["r²SCAN single point, 3 runs (16 atoms): from 20 s (150 k-points, light settings) to 38 s (288 k-points) on 4 vCPUs (AMD EPYC), summing to 96 s.", "r²SCAN single point, 14 runs (spin-polarised): from 14 s (16 atoms, 150 k-points, light settings) to 84 s (32 atoms, 108 k-points, light settings) on 16 vCPUs (AMD EPYC), summing to 7.8 min.", "r²SCAN relaxation (16 atoms, 150 k-points, spin-polarised, 5 steps): 40 s on 16 vCPUs (AMD EPYC).", "r²SCAN single point with band energies (16 atoms, 175 k-points, bands at 78 k-points): 23 s on 16 vCPUs (AMD EPYC).", "r²SCAN single point with density of states (16 atoms, 80 k-points, 640-point k-mesh for the density of states): 18 s on 16 vCPUs (AMD EPYC).", "r²SCAN+SOC single point with density of states (16 atoms, 80 k-points, 640-point k-mesh for the density of states): 49 s on 16 vCPUs (AMD EPYC).", "Together these used 2.8 vCPU-hours."]}}